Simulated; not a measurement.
{"film": "amorphous In–Zn oxide (In:Zn = 1:5)", "defect": "one H in an oxygen vacancy", "method": "Plane-wave PAW DFT in VASP 6.6.1, with the potentials In_d, Ga_d_GW, Zn, O and H, at 450 eV, in a periodic amorphous cell of about 72 metal atoms, made self-consistent at the one k-point (¼, ¼, ¼). Each run begins with a rough one in PBEsol, which in a charged cell gives a BRMIX warning, as it starts from neutral atoms. Every run is a single point at a structure that r²SCAN relaxed in our DFT code, in a cell that a learned potential had quenched. A defect's structure is a minimum from a search about one site. It needn't be the lowest there, nor its charge the stable one. The cell has one defect for about 100 O, and a uniform background cancels any charge. Its O are matched to the perfect film's by the least movement, which also names any vacant site, and a distance from the defect is from the nearest of that site and its H. r²SCAN and LAK are meta-GGAs, and HSE06 is a screened hybrid. A hyperfine coupling, as ESR or ENDOR sees it, is between the cell's one unpaired electron and a nucleus, with the atoms at rest, scalar relativity and no spin–orbit coupling. It has an isotropic (Fermi contact) part and a dipolar one, and its principal values include both. The core's polarisation is included for O, and left out for the metals. The nuclear g-factors are 5.586 for ¹H, −0.758 for ¹⁷O, 1.231 for ¹¹⁵In, 1.344 for ⁶⁹Ga and 0.350 for ⁶⁷Zn, from PySCF's table. An atom's spin is that within its own sphere, so the atoms' spins add up to less than one, and H's small sphere holds only about 37% of a neutral H atom's. The spread is the share of the atoms over which the spin lies, by the participation ratio of their spins' sizes. The pattern's standard deviation is that in field of all the ESR lines together, resolved splittings included, from the couplings of all the cell's In, Ga and H, taken as those isotopes, over all directions, at a g of 2 and in a much greater field. It isn't one line's width, and where one nucleus gives most of it, ESR may see separate lines. In, Ga and Zn count as bonded to O within 2.65, 2.35 and 2.5 Å, and to H within 2.45, 2.2 and 2.25, and H to O within 1.3.", "film's_making": "The film is modelled by 6 cubic, periodic and stoichiometric cells of 150 atoms, with no surface and no hydrogen of their own. A learned potential cooled each from a melt, at 30 K/ps from 1,900 to 700 K, at no pressure. Most compositions were cooled more slowly, but those like this one then tend to crystallise. 2 more of this film's cells were dropped for beginning to crystallise. r²SCAN relaxed the cells to zero pressure, though a cube keeps a shear stress of about 1 GPa, and aged them: it put a vacancy (neutral, and +2) or a proton at each O, or a hydride beside each metal atom, relaxed, undid that and relaxed again, and kept any form that was over 0.04 eV lower with no O–O or metal–metal bond. A wider search can still find lower ones. A sputtered or ALD film isn't made so, and its structure may differ.", "known_errors": "Such a form is almost never the stable one, and many sites have none. Of about 2,100, 99% lay over the mean of the two neighbouring charges in HSE06, and a neutral H atom by 1.7 to 3.2 eV. In eight small radicals in r²SCAN, each element's largest principal values were on average within 3% of those of PySCF with all electrons. In another, whose spin lies in a p orbital of O, r²SCAN's isotropic part there was 50% too large, and HSE06's 4%. At a Zn with spin in its d shell, the core's term that is left out can exceed the isotropic coupling. In six defects' cells in r²SCAN, four k-points moved the largest isotropic coupling by at most 3%, though in three the gap closed, so a larger cell, which wasn't tried, might not hold the electron so. LAK's and HSE06's values are at r²SCAN's structure, and would differ at their own. No second code has repeated a film.", "lab_check": "Against the largest principal values at ten nuclei, of interstitial Zn in ZnSe, H in CaF₂, muonium in MgO and the radicals ZnH, GaO and InO, HSE06's median miss was 5%, with eight within 30%, which passes our bars of 15% and three quarters. r²SCAN's was 5%, and LAK's 6%. But the only Ga and In among them, in GaO and InO, were 46 and 68% too small in HSE06, 30 and 44% in r²SCAN, and 10 and 12% in LAK. We found no measured coupling of a vacancy, or in a film.", "series": "Hyperfine couplings: single H atoms in oxygen vacancies in amorphous In–Zn oxide (In:Zn = 1:5)", "cell": {"name": "cell 3, site 145", "atoms_with_no_defect": "In12 Zn60 O78", "side_Å": 12.24, "film's_density_g/cm³": 5.92}, "charge": "0", "hydrogen_is": "H on metal", "metals_about_the_vacant_site_in_the_perfect_film": "InZn3", "atoms_within_4_Å_of_the_defect_or_described_below,_by_their_numbers_in_this_cell,_xyz_in_Å": "the vacant site: 0.59 -0.17 0.09; H 149: 0.00 0.00 0.00; Zn 53: 0.67 0.94 1.31; Zn 68: -0.71 -1.72 0.19; Zn 66: 2.50 -0.67 0.96; Zn 60: -2.24 1.05 -0.64; In 10: 0.51 0.96 -2.33; O 144: 3.09 -1.39 -0.74; O 106: -1.55 0.76 -2.38; O 84: 0.60 -3.15 -0.11; O 111: -0.77 -1.93 2.19; O 96: -2.77 0.32 1.17; O 146: 0.68 -1.26 -2.76; O 125: -0.43 1.20 2.81; O 117: -2.30 -1.87 -0.90; O 75: 1.45 2.71 0.88; Zn 32: -1.75 -0.27 2.69; Zn 50: 3.37 1.72 1.07; O 104: 2.71 -2.36 1.88; Zn 61: 2.69 -1.10 -2.61; O 79: 0.35 3.01 -1.86; O 114: -2.12 2.89 0.04; Zn 69: 0.40 -3.07 -2.11; Zn 19: 2.74 -3.16 -0.11; Zn 34: 0.96 -2.92 2.54; O 90: 2.56 0.93 -2.88; In 6: -0.23 3.84 0.00; O 135: 4.44 -0.01 1.33", "electrons": "one more than O²⁻, OH⁻, H⁻ and H₂ need", "spin's_spread": {"r²SCAN": 0.066, "LAK": 0.062, "HSE06": 0.057}, "atom_with_the_most_spin_in_its_sphere": {"r²SCAN": "Zn 66", "LAK": "Zn 66", "HSE06": "Zn 66"}, "nuclei,_which_are_any_H_and_the_atoms_with_the_most_spin_or_contact_density": [{"nucleus": "¹H of atom 149", "neighbours_(and_how_many_O_each_metal_has)": "Zn at 1.75 Å (2 O), Zn at 1.87 Å (3 O); nearest O at 2.94 and 3.02 Å", "spin_in_s,_p_and_d": {"r²SCAN": "0.033 0.001 0.000", "LAK": "0.030 0.001 0.000", "HSE06": "0.031 0.001 0.000"}, "isotropic_coupling_MHz": {"r²SCAN": 130, "LAK": 118, "HSE06": 121}, "principal_values_MHz": {"r²SCAN": [127, 128, 134], "LAK": [115, 116, 123], "HSE06": [117, 118, 126]}}, {"nucleus": "⁶⁷Zn of atom 66", "neighbours": "O at 1.93, 1.93 and 2.08 Å; nearest metal Zn at 2.47 Å", "from_the_defect_Å": 2.16, "in_the_perfect_film": "O at 1.91, 1.93, 2.03 and 2.04 Å; nearest metal Zn at 2.70 Å", "moved_from_there_Å": 1.38, "spin_in_s,_p_and_d": {"r²SCAN": "0.068 0.071 -0.002", "LAK": "0.077 0.081 -0.009", "HSE06": "0.076 0.074 -0.001"}, "isotropic_coupling_MHz": {"r²SCAN": 309, "LAK": 331, "HSE06": 334}, "principal_values_MHz": {"r²SCAN": [296, 297, 333], "LAK": [317, 319, 357], "HSE06": [320, 321, 360]}}, {"nucleus": "⁶⁷Zn of atom 53", "neighbours": "O at 1.87 and 1.98 Å; H at 1.75 Å; nearest metal Zn at 2.47 Å", "from_the_defect_Å": 1.65, "in_the_perfect_film": "O at 1.91, 2.02, 2.05 and 2.08 Å; nearest metal Zn at 2.70 Å", "moved_from_there_Å": 0.65, "spin_in_s,_p_and_d": {"r²SCAN": "0.027 0.054 0.018", "LAK": "0.030 0.060 0.015", "HSE06": "0.032 0.060 0.016"}, "isotropic_coupling_MHz": {"r²SCAN": 121, "LAK": 122, "HSE06": 138}, "principal_values_MHz": {"r²SCAN": [109, 110, 145], "LAK": [109, 110, 148], "HSE06": [125, 126, 164]}}, {"nucleus": "¹⁷O of atom 135", "neighbours_(and_how_many_O_each_metal_has)": "Zn at 2.00 Å (4 O), Zn at 2.00 Å (4 O), Zn at 2.06 Å (4 O), Zn at 2.08 Å (3 O), Zn at 2.20 Å (4 O)", "from_the_defect_Å": 4.05, "in_the_perfect_film": "Zn at 1.92 Å (4 O), Zn at 1.96 Å (4 O), Zn at 1.98 Å (4 O), Zn at 2.04 Å (4 O)", "moved_from_there_Å": 0.08, "spin_in_s,_p_and_d": {"r²SCAN": "0.005 0.083 0.000", "LAK": "0.005 0.082 0.000", "HSE06": "0.006 0.083 0.000"}, "isotropic_coupling_MHz": {"r²SCAN": -43.8, "LAK": -44.9, "HSE06": -44.1}, "principal_values_MHz": {"r²SCAN": [-27.6, -27.7, -76.0], "LAK": [-29.8, -30.4, -74.6], "HSE06": [-27.6, -27.8, -76.9]}}, {"nucleus": "¹⁷O of atom 75", "neighbours_(and_how_many_O_each_metal_has)": "Zn at 1.98 Å (2 O), Zn at 2.04 Å (4 O), Zn at 2.16 Å (4 O), In at 2.22 Å (5 O), Zn at 2.28 Å (4 O)", "from_the_defect_Å": 3.1, "in_the_perfect_film": "Zn at 2.04 Å (4 O), Zn at 2.04 Å (4 O), Zn at 2.08 Å (4 O), In at 2.27 Å (5 O), Zn at 2.44 Å (4 O)", "moved_from_there_Å": 0.25, "spin_in_s,_p_and_d": {"r²SCAN": "0.006 0.056 0.000", "LAK": "0.006 0.058 0.000", "HSE06": "0.007 0.056 0.000"}, "isotropic_coupling_MHz": {"r²SCAN": -52.7, "LAK": -53.5, "HSE06": -56.2}, "principal_values_MHz": {"r²SCAN": [-41.6, -41.8, -74.7], "LAK": [-43.0, -43.1, -74.5], "HSE06": [-44.9, -45.1, -78.6]}}, {"nucleus": "⁶⁷Zn of atom 50", "neighbours": "O at 1.95, 1.97, 2.06 and 2.16 Å; nearest metal Zn at 2.55 Å", "from_the_defect_Å": 3.5, "in_the_perfect_film": "O at 1.96, 1.98, 2.02 and 2.04 Å; nearest metal Zn at 2.65 Å", "moved_from_there_Å": 0.05, "spin_in_s,_p_and_d": {"r²SCAN": "0.005 0.009 0.018", "LAK": "0.004 0.010 0.017", "HSE06": "0.007 0.011 0.015"}, "isotropic_coupling_MHz": {"r²SCAN": 23.0, "LAK": 16.7, "HSE06": 27.4}, "principal_values_MHz": {"r²SCAN": [17.1, 22.2, 29.6], "LAK": [10.8, 15.3, 24.0], "HSE06": [21.7, 25.9, 34.4]}}, {"nucleus": "¹¹⁵In of atom 6", "neighbours": "O at 2.11, 2.12, 2.12, 2.22 and 2.25 Å; nearest metal Zn at 3.07 Å", "from_the_defect_Å": 3.85, "in_the_perfect_film": "O at 2.09, 2.13, 2.19, 2.22 and 2.27 Å; nearest metal Zn at 2.98 Å", "moved_from_there_Å": 0.19, "spin_in_s,_p_and_d": {"r²SCAN": "0.002 0.003 0.001", "LAK": "0.002 0.003 0.001", "HSE06": "0.002 0.003 0.001"}, "isotropic_coupling_MHz": {"r²SCAN": 60.1, "LAK": 45.1, "HSE06": 52.7}, "principal_values_MHz": {"r²SCAN": [56.5, 56.7, 67.1], "LAK": [41.5, 41.7, 52.1], "HSE06": [48.9, 49.1, 60.0]}}], "ESR_pattern's_standard_deviation_mT": {"whole": {"r²SCAN": 6.6, "LAK": 5.1, "HSE06": 5.9}, "without_the_nucleus_that_adds_most": {"r²SCAN": 2.4, "LAK": 2.2, "HSE06": 2.3}}, "run_times": ["r²SCAN single point with spin, and hyperfine couplings, in VASP (150 atoms): 1,756 s on 16 vCPUs (AMD EPYC).", "LAK single point with spin, and hyperfine couplings, in VASP (150 atoms): 1,543 s on 16 vCPUs (AMD EPYC).", "HSE06 single point with spin, and hyperfine couplings, in VASP (150 atoms): 1,910 s on 32 vCPUs (AMD EPYC)."]}